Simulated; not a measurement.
{"material": "amorphous Be₀.₇Ta₀.₃O₀.₈₈N₀.₃₈ on 4H-SiC", "family": "amorphous insulators on GaN and silicon carbide", "design": {"channel": "4H-SiC", "host": "Be", "guest": "Ta", "share": 0.3, "nitrogen": 0.3}, "what": "one cell of amorphous Be₀.₇Ta₀.₃O₀.₈₈N₀.₃₈", "formula": "Be40Ta17N21O51", "method": "Quenched from the melt with the learned potential PET-MAD, which also gave the vibrations, and relaxed with its cell in r²SCAN (our DFT code). The gap with vibrations is from one snapshot, so its difference from the gap at rest is noisy. A gap is at Γ. It passes over one filled level for every 20 anions, and up to as many empty ones that are spread over fewer than ten atoms. The optical permittivity is from r²SCAN in VASP.", "check_against_measurements": {"summary": "Barriers for holes were compared with 18 photoemission values from three groups, mostly of simple oxides on GaN. A change of insulator within one group's values was 0.63 eV off, against 1.03 eV for predicting no change, but among the metal oxides alone it was hardly better than predicting no change. Barriers for electrons failed the same check (1.6 eV off, no better than no change), and oxynitrides, the interface's own dipole and the other properties are unchecked.", "properties": {"barrier for holes": {"bar": "missed, with an error in a change of 0.63 eV, where 0.5 was allowed and predicting no change gives 1.03", "least_change_taken_as_resolved": "0.65 eV"}}, "failed": {"barrier for electrons": "an error in a change of 1.63 eV, against a bar of 0.50 and 1.60 for predicting no change"}}, "known_limit": "Against 12 measured cases on GaN and SiC, ten of this method's conduction edges were within about 0.8 eV, as often high as low. MgO's was about 3 eV too low, and that of an oxide of Al and Ti 1.5 eV too high. So a change in the barrier for electrons between insulators was no better than predicting none.", "caveats": ["By our own rule, a cell is partly crystallised if its cations' strongest Bragg peak is over half a perfect crystal's. Glassy ones have 0.15 to 0.4 of it, and some lie between.", "The hybrid's gaps of these glasses can miss those of real films by about 2 eV either way. Silica's is 9.9 eV against a measured 8.9 (Afanas'ev and Stesmans, 2000), and MgO's barriers on GaN are 2.3 eV for holes and 0.1 for electrons, against a measured 1.2 and 2.8 (Supardan and colleagues, 2019)."], "quench_ps": 15.3, "partly_crystallised": false, "density_g_cm3": 5.444, "optical_permittivity_zz": 4.133, "gap_ev": {"r2scan": 2.778, "hse06": 3.605, "dielectric_dependent_pbe0": 4.295, "dielectric_dependent_pbe0_with_vibrations": 4.529}, "cations": {"Be": {"anions_around": 3.425, "median_bond_angstrom": 1.605}, "Ta": {"anions_around": 5.588, "median_bond_angstrom": 1.997}}, "largest_force_left_ev_angstrom": 0.022, "structure_from_learned_potential": {"lattice_angstrom": [[11.126, 0.0, 0.0], [0.0, 11.126, 0.0], [0.0, 0.0, 11.126]], "sites_fractional": [["Be", 0.951, 0.8427, 0.1082], ["Ta", 0.1626, 0.4281, 0.0749], ["Be", 0.501, 0.6542, 0.8604], ["O", 0.6545, 0.7556, 0.5887], ["O", 0.2499, 0.2882, 0.7236], ["Ta", 0.5776, 0.4406, 0.9404], ["Be", 0.5579, 0.7777, 0.6813], ["O", 0.2967, 0.5061, 0.7128], ["Be", 0.883, 0.9872, 0.6265], ["Ta", 0.9151, 0.5907, 0.153], ["O", 0.434, 0.5372, 0.5363], ["Be", 0.4387, 0.443, 0.2125], ["O", 0.6593, 0.0375, 0.8928], ["O", 0.2037, 0.9163, 0.4374], ["Be", 0.7217, 0.8824, 0.5789], ["N", 0.7254, 0.1936, 0.0699], ["Be", 0.7195, 0.462, 0.3243], ["O", 0.2144, 0.7377, 0.2744], ["N", 0.6904, 0.7601, 0.3601], ["O", 0.1028, 0.59, 0.1207], ["O", 0.3692, 0.7385, 0.4398], ["N", 0.9818, 0.3203, 0.7695], ["Ta", 0.2487, 0.1956, 0.2053], ["Be", 0.9388, 0.3436, 0.6207], ["Be", 0.4401, 0.9819, 0.6868], ["N", 0.8669, 0.6011, 0.9827], ["O", 0.2033, 0.233, 0.0411], ["Be", 0.1653, 0.7251, 0.1385], ["O", 0.0827, 0.0355, 0.9994], ["Ta", 0.7843, 0.0532, 0.1598], ["N", 0.1824, 0.0429, 0.2203], ["N", 0.6029, 0.239, 0.4748], ["Be", 0.3599, 0.0047, 0.8947], ["N", 0.8742, 0.9546, 0.0588], ["O", 0.7408, 0.807, 0.8971], ["O", 0.2566, 0.9103, 0.8997], ["Be", 0.7537, 0.6729, 0.9222], ["N", 0.4482, 0.0014, 0.0196], ["O", 0.041, 0.0691, 0.4242], ["O", 0.2409, 0.6809, 0.8686], ["O", 0.6253, 0.1423, 0.7006], ["O", 0.5526, 0.2778, 0.8793], ["Be", 0.5456, 0.2168, 0.325], ["Be", 0.9172, 0.0947, 0.369], ["O", 0.5562, 0.6969, 0.1676], ["O", 0.4705, 0.7726, 0.9339], ["Ta", 0.121, 0.4115, 0.7332], ["Be", 0.7627, 0.2728, 0.4589], ["Be", 0.993, 0.1586, 0.773], ["Ta", 0.3889, 0.7293, 0.2319], ["Be", 0.7183, 0.0516, 0.4046], ["Be", 0.9517, 0.5872, 0.4199], ["Be", 0.1389, 0.0098, 0.3523], ["O", 0.372, 0.0736, 0.7703], ["O", 0.8662, 0.8831, 0.5298], ["Ta", 0.1798, 0.7458, 0.4486], ["O", 0.3064, 0.7367, 0.0836], ["Ta", 0.8483, 0.8036, 0.375], ["O", 0.0179, 0.7147, 0.4165], ["O", 0.5472, 0.9089, 0.7416], ["Be", 0.3727, 0.5948, 0.43], ["O", 0.8934, 0.1333, 0.8818], ["O", 0.6534, 0.9954, 0.5158], ["Be", 0.8481, 0.8689, 0.8211], ["Be", 0.122, 0.9562, 0.8743], ["N", 0.411, 0.1621, 0.2537], ["O", 0.6365, 0.5995, 0.8987], ["N", 0.7558, 0.3856, 0.8971], ["Be", 0.3514, 0.373, 0.6891], ["Be", 0.6793, 0.6629, 0.4788], ["O", 0.5122, 0.3601, 0.3029], ["Be", 0.9456, 0.0419, 0.9759], ["Be", 0.7762, 0.4894, 0.5216], ["N", 0.9213, 0.1543, 0.2259], ["O", 0.1624, 0.743, 0.6207], ["N", 0.1246, 0.3132, 0.279], ["O", 0.4805, 0.3403, 0.6601], ["Ta", 0.1752, 0.4035, 0.4259], ["Ta", 0.0967, 0.716, 0.7781], ["N", 0.9711, 0.389, 0.0725], ["Ta", 0.5187, 0.3892, 0.4762], ["O", 0.3147, 0.4099, 0.1493], ["Be", 0.2449, 0.1407, 0.7231], ["Be", 0.6557, 0.0078, 0.7503], ["N", 0.0049, 0.8534, 0.8243], ["Ta", 0.9427, 0.3179, 0.2361], ["Ta", 0.4922, 0.0196, 0.1891], ["O", 0.9732, 0.5023, 0.3117], ["O", 0.3218, 0.3409, 0.4613], ["Be", 0.2731, 0.9935, 0.5359], ["O", 0.4013, 0.9499, 0.555], ["Be", 0.2916, 0.5426, 0.8581], ["Be", 0.1452, 0.1476, 0.9492], ["O", 0.9679, 0.0931, 0.6497], ["Be", 0.0705, 0.0895, 0.5577], ["N", 0.6431, 0.9174, 0.1333], ["Be", 0.1259, 0.9651, 0.1125], ["O", 0.1323, 0.1139, 0.8157], ["O", 0.7827, 0.9456, 0.7165], ["N", 0.068, 0.39, 0.5566], ["O", 0.8169, 0.1456, 0.4499], ["Be", 0.6273, 0.1251, 0.5624], ["O", 0.0879, 0.8348, 0.1014], ["O", 0.41, 0.5671, 0.2926], ["Be", 0.3169, 0.784, 0.9443], ["O", 0.7944, 0.3448, 0.3268], ["O", 0.7486, 0.5399, 0.2085], ["O", 0.2203, 0.5688, 0.4362], ["O", 0.4743, 0.6775, 0.7251], ["N", 0.8995, 0.7472, 0.2072], ["Be", 0.6232, 0.8039, 0.2366], ["O", 0.2039, 0.0911, 0.5948], ["O", 0.8403, 0.6124, 0.4934], ["N", 0.6502, 0.5056, 0.45], ["Be", 0.623, 0.577, 0.1614], ["O", 0.4319, 0.5203, 0.8958], ["O", 0.5534, 0.4654, 0.1052], ["Be", 0.429, 0.8689, 0.4432], ["O", 0.8191, 0.3652, 0.563], ["Ta", 0.9164, 0.4488, 0.9093], ["O", 0.6331, 0.0993, 0.2832], ["N", 0.4513, 0.8847, 0.2924], ["Be", 0.5332, 0.2395, 0.7403], ["Ta", 0.7308, 0.2012, 0.9094], ["N", 0.1798, 0.4472, 0.9124], ["Ta", 0.5873, 0.8974, 0.9673], ["Be", 0.4028, 0.5846, 0.6587], ["N", 0.0171, 0.5629, 0.7782], ["O", 0.8232, 0.9686, 0.3208]]}, "structure_after_r2scan": {"lattice_angstrom": [[11.022, 0.158, -0.155], [0.158, 11.263, -0.216], [-0.155, -0.216, 11.179]], "sites_fractional": [["Be", 0.9463, 0.8469, 0.0911], ["Ta", 0.168, 0.4277, 0.0714], ["Be", 0.5053, 0.6518, 0.8577], ["O", 0.6523, 0.7637, 0.5787], ["O", 0.2848, 0.2753, 0.7106], ["Ta", 0.5783, 0.4436, 0.944], ["Be", 0.5605, 0.7736, 0.6781], ["O", 0.2952, 0.4967, 0.7035], ["Be", 0.8834, 0.9803, 0.637], ["Ta", 0.9189, 0.5977, 0.1482], ["O", 0.4349, 0.5423, 0.5307], ["Be", 0.4396, 0.4447, 0.2148], ["O", 0.652, 0.0373, 0.8946], ["O", 0.198, 0.9131, 0.4412], ["Be", 0.72, 0.8869, 0.5696], ["N", 0.7127, 0.1974, 0.0716], ["Be", 0.7342, 0.4734, 0.3208], ["O", 0.2066, 0.7456, 0.2677], ["N", 0.7069, 0.7626, 0.3544], ["O", 0.106, 0.5917, 0.1122], ["O", 0.3662, 0.7404, 0.4348], ["N", 0.9654, 0.3257, 0.7659], ["Ta", 0.2384, 0.1893, 0.2142], ["Be", 0.9411, 0.3636, 0.6257], ["Be", 0.4314, 0.9717, 0.6953], ["N", 0.8679, 0.5986, 0.9819], ["O", 0.1948, 0.231, 0.0527], ["Be", 0.1654, 0.7264, 0.1291], ["O", 0.086, 0.0356, 0.9798], ["Ta", 0.7826, 0.0627, 0.1549], ["N", 0.1745, 0.0379, 0.222], ["N", 0.6065, 0.2436, 0.4751], ["Be", 0.3432, 0.9842, 0.9033], ["N", 0.8765, 0.9671, 0.0502], ["O", 0.7366, 0.8023, 0.8971], ["O", 0.2505, 0.8863, 0.9107], ["Be", 0.7533, 0.6711, 0.9244], ["N", 0.4397, 0.9964, 0.0263], ["O", 0.0397, 0.0705, 0.4262], ["O", 0.2412, 0.6666, 0.8633], ["O", 0.6185, 0.1429, 0.7021], ["O", 0.5469, 0.284, 0.8763], ["Be", 0.5397, 0.2195, 0.3299], ["Be", 0.9183, 0.1039, 0.3651], ["O", 0.555, 0.6999, 0.17], ["O", 0.4715, 0.7704, 0.9333], ["Ta", 0.1381, 0.3696, 0.7511], ["Be", 0.7671, 0.2804, 0.458], ["Be", 0.9786, 0.1747, 0.772], ["Ta", 0.387, 0.7301, 0.2338], ["Be", 0.7194, 0.0638, 0.4024], ["Be", 0.9492, 0.5944, 0.4184], ["Be", 0.1357, 0.0055, 0.3546], ["O", 0.3526, 0.0489, 0.7834], ["O", 0.8663, 0.8875, 0.528], ["Ta", 0.1765, 0.744, 0.4463], ["O", 0.3069, 0.7261, 0.082], ["Ta", 0.8577, 0.8226, 0.363], ["O", 0.0106, 0.72, 0.408], ["O", 0.5462, 0.9042, 0.7434], ["Be", 0.3725, 0.5978, 0.4248], ["O", 0.8875, 0.1417, 0.8801], ["O", 0.658, 0.0042, 0.5101], ["Be", 0.8428, 0.8555, 0.8227], ["Be", 0.109, 0.8894, 0.9251], ["N", 0.4031, 0.1584, 0.2645], ["O", 0.638, 0.5971, 0.9039], ["N", 0.7515, 0.3821, 0.9029], ["Be", 0.3577, 0.3686, 0.6469], ["Be", 0.6968, 0.6702, 0.4749], ["O", 0.5043, 0.3604, 0.3074], ["Be", 0.9443, 0.0488, 0.9643], ["Be", 0.7822, 0.4948, 0.5229], ["N", 0.9205, 0.1627, 0.2236], ["O", 0.1529, 0.7308, 0.6124], ["N", 0.1245, 0.3063, 0.2997], ["O", 0.5008, 0.3627, 0.6567], ["Ta", 0.1782, 0.405, 0.4425], ["Ta", 0.0934, 0.6917, 0.7712], ["N", 0.9789, 0.3884, 0.0711], ["Ta", 0.5354, 0.4017, 0.4752], ["O", 0.3135, 0.4075, 0.1578], ["Be", 0.2498, 0.1385, 0.7278], ["Be", 0.6511, 0.0049, 0.7535], ["N", 0.9972, 0.8225, 0.8322], ["Ta", 0.9486, 0.3234, 0.2356], ["Ta", 0.4888, 0.0173, 0.1959], ["O", 0.975, 0.5093, 0.3083], ["O", 0.3262, 0.3459, 0.4935], ["Be", 0.2664, 0.9871, 0.5435], ["O", 0.3983, 0.9465, 0.5593], ["Be", 0.2968, 0.5322, 0.8467], ["Be", 0.1418, 0.1547, 0.9471], ["O", 0.9654, 0.0856, 0.6589], ["Be", 0.0627, 0.0855, 0.5632], ["N", 0.6447, 0.9176, 0.1339], ["Be", 0.1194, 0.9739, 0.1049], ["O", 0.1302, 0.1864, 0.8171], ["O", 0.7814, 0.9404, 0.7208], ["N", 0.0784, 0.387, 0.5719], ["O", 0.8195, 0.155, 0.4456], ["Be", 0.6262, 0.1304, 0.563], ["O", 0.089, 0.8406, 0.0722], ["O", 0.4119, 0.5712, 0.2901], ["Be", 0.3198, 0.7664, 0.9443], ["O", 0.8028, 0.3529, 0.327], ["O", 0.7541, 0.5469, 0.206], ["O", 0.2195, 0.5691, 0.4285], ["O", 0.482, 0.6721, 0.7212], ["N", 0.9064, 0.7583, 0.1928], ["Be", 0.6216, 0.808, 0.238], ["O", 0.1961, 0.0838, 0.6053], ["O", 0.8498, 0.6091, 0.5068], ["N", 0.6589, 0.5161, 0.4417], ["Be", 0.6236, 0.5805, 0.1626], ["O", 0.4345, 0.5255, 0.8911], ["O", 0.552, 0.4682, 0.1096], ["Be", 0.4276, 0.8684, 0.4448], ["O", 0.8198, 0.3722, 0.5624], ["Ta", 0.9153, 0.4419, 0.9059], ["O", 0.6302, 0.1049, 0.281], ["N", 0.4561, 0.8836, 0.2966], ["Be", 0.5426, 0.2588, 0.734], ["Ta", 0.7199, 0.2012, 0.911], ["N", 0.2002, 0.4339, 0.912], ["Ta", 0.5831, 0.8989, 0.9682], ["Be", 0.404, 0.5773, 0.6589], ["N", 0.0186, 0.5442, 0.7874], ["O", 0.8263, 0.9816, 0.3141]]}, "run_times": ["r²SCAN and HSE06 on the channel's crystal in our DFT code (8 atoms): 8 s on 16 vCPUs (Intel Xeon).", "melt, quench and vibrations of the glass with PET-MAD, 6 runs (129 atoms): 2,980 to 4,821 s each on 4 vCPUs (AMD EPYC).", "r²SCAN relaxation of the glass in our DFT code, 6 runs (129 atoms): 177 to 605 s each on 16 vCPUs (AMD EPYC, Intel Xeon).", "levels of the glass in our DFT code, once with HSE06 and twice with dielectric-dependent PBE0, 6 runs (129 atoms): 220 to 922 s each on 16 vCPUs (AMD EPYC, Intel Xeon).", "melt and quench of the insulator on the channel with PET-MAD, 10 runs (300 atoms): 934 to 1,247 s each on 16 vCPUs (AMD EPYC, Intel Xeon).", "r²SCAN relaxation of the stack in our DFT code, 10 runs (396 atoms): 188 to 365 s each on 16 vCPUs (AMD EPYC, Intel Xeon)."]}